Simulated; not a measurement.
{"formula": "Co4In", "space_group": "I4/m", "property": "relaxed structure and formation energy", "method": {"name": "r²SCAN", "program": "dft", "known_error": "On magnetic metals in our tests, it missed measured formation enthalpies by 0.08 eV per atom and volumes by 2% on average. Its competing phases and elements may have used any of our builds. Put on one zero, their energies agreed within 0.13 meV per atom in nine of ten, but about one magnetic run in fifty ended in another state."}, "notes": ["A learned potential took the relaxation's first steps, and DFT finished it. No distortion of lower symmetry was looked for, except any that an order of spins or orbitals brings, so the crystal may be unstable against one.", "The hull is built from a list of measured and predicted phases of these elements, in the same method. Most of those were relaxed by a learned potential and then loosely by DFT, which in a few left the potential's cell as it was.", "In our tests the cohesive energies of 22 transition metals missed by 0.4 eV per atom on average, and a compound carries its elements' errors in proportion.", "The states at the Fermi level are averaged over about 0.1 eV.", "Our list of phases has no other structure of this formula, so none was compared.", "r²SCAN puts the magnetic metals Cr, Fe and Co too low in energy beside many of their compounds, so one that has been made can seem unstable, most of all where that element is among its competing phases. In our tests, the formation energies of CoSb, Co₂P, Zr₂Co, HfCo₂, FeGe, FeSi and Cr₃Si lay about 0.1 to 0.2 eV per atom above measured ones, but those of Pt's alloys with Cr or Fe (CrPt₃, FePt, FePt₃ and Fe₃Pt) lay about as far below.", "r²SCAN can give a metal moments that are too large, or that the real one lacks, and can choose the wrong order."], "values": {"formation_energy_eV_per_atom": 0.176, "energy_above_hull_meV_per_atom": 179, "cohesive_energy_eV_per_atom": 4.09, "band_gap_eV": 0.0, "states_at_fermi_level_per_eV_per_atom": 0.71, "unenhanced_sommerfeld_coefficient_mJ_per_K2_per_mol_of_atoms": 1.66, "density_g_per_cm3": 9.15, "volume_Å3_per_atom": 12.72, "magnetic_order": "ferromagnetic", "kind_of_order_is_decided_in_this_method": true, "net_moment_μB_per_formula_unit": 6.76, "dimensions_of_bonding": 3, "is_polar": false, "nearest_neighbours_Å": {"Co–Co": 2.44, "Co–In": 2.65}, "neighbours": {"Co": "9 Co at 2.44 to 2.74 Å and 3 In (1 at 2.65 and 2 at 2.66 Å) [cuboctahedron]", "In": "12 Co (4 at 2.65 and 8 at 2.66 Å) [cuboctahedron]"}, "shortest_distances_of_other_pairs_Å": {"In–In": 3.7}, "lowest_mixture_of_other_formulas": [{"formula": "Co", "share_of_atoms": 0.733}, {"formula": "CoIn3", "space_group": "P4_2/mnm", "share_of_atoms": 0.267, "formation_energy_eV_per_atom": -0.011, "structure_is_from": "the Materials Project"}], "energy_above_that_mixture_meV_per_atom": 179}, "structure": {"cell": {"a": 5.865, "c": 3.699}, "sites": [["Co", "8h", 0.1874, 0.4105, 0], ["In", "2a", 0, 0, 0]], "relaxed_in": "r²SCAN", "before_relaxation": {"source": "a calculated one from the Alexandria database", "space_group": "I4/m", "cell": {"a": 5.837, "c": 3.74}, "sites": [["Co", "8h", 0.1877, 0.4149, 0], ["In", "2a", 0, 0, 0]]}}, "notes_on_the_results": {"notes": ["The formation energy is relative to ferromagnetic fcc Co (lower in r²SCAN than its usual form) and tetragonal In."]}, "run_times": {"relaxation_and_ground_state": ["The learned potential PET-OMat, first guess at the structure, which DFT may not use (5 atoms): 8 s on 4 vCPUs (AMD EPYC).", "r²SCAN single point, 10 runs: from 9 s (5 atoms, 500 k-points, light settings) to 27 s (5 atoms, 1,296 k-points, spin-polarised) on 4 vCPUs (Intel Xeon), summing to 2.8 min.", "r²SCAN single point, 6 runs (spin-polarised): from 9 s (10 atoms, 324 k-points, light settings) to 22 s (20 atoms, 180 k-points, light settings) on 16 vCPUs (Intel Xeon), summing to 90 s.", "r²SCAN relaxation, 4 runs (spin-polarised): from 11 s (5 atoms, 640 k-points, 6 steps) to 44 s (10 atoms, 320 k-points, 11 steps) on 16 vCPUs (Intel Xeon), summing to 2.0 min.", "r²SCAN single point with band energies (5 atoms, 1,296 k-points, bands at 414 k-points, spin-polarised): 16 s on 16 vCPUs (Intel Xeon).", "Together these used 73 vCPU-minutes."]}}